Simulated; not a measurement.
{"material": "amorphous Hf₅₂Si₃₃La₁₅ oxide", "family": "amorphous high-κ oxides", "design": {"base": "Hf", "second": "Si", "second_percent": 33, "third": "La", "third_percent": 15, "fourth": null, "fourth_percent": 0, "nitrogen": 0}, "nominal_atomic_percent": {"Hf": 17.78, "La": 5.13, "O": 65.81, "Si": 11.28}, "method": "One cell of this glass, which learned potentials quenched from the melt and DFT then relaxed. One cell's values scatter about the glass's. Springs kept the hot anions from pairing. So fast a quench leaves more disorder than a real glass has, and the composition may really crystallise or unmix. VASP then calculated the cells in r²SCAN+rVV10 at one k-point, without spin. A cell counts as relaxed if no force is over 0.15 eV/Å. A learned potential proposes how the ions follow a strain or a field, and directions in which it slides are pinned. That can leave one cell's modulus a fifth too high. The moduli are Voigt's averages, an upper bound. Neighbours are counted within 1.32 times the cation's usual distance to its three nearest anions, and their means are over the cations. The mean bond length averages each kind of bond's median. The formation energy is from the elements' crystals and molecules, whose runs had their own cutoff and k-meshes, with no correction. The electrons' responses are plain r²SCAN's. The spectrum is of independent electrons on a finer mesh, with the empty bands raised by HSE06's shift. Tauc's line is fitted where α is 30,000 to 200,000 per cm, and no gap is given where it ends well below the cells' lowest transitions. The index is at 633 nm, from ε∞ in a finite field, with that spectrum's dispersion.", "check_against_measurements": {"summary": "Against measurements on dense films and bulk glasses of oxides and oxynitrides, this method's mean error, and its root-mean-square error in a change, were: density 1% low and 5% (45 cases); Young's modulus 18% low and 21% (29 cases); index 1% high and 3% (34 cases); dielectric constant κ 3% low and 37% (76 cases); Tauc gap 13% low and 23% (31 cases, and 1 with no value). Over amorphous materials of all sorts, they were 1% high and 2% for 50 bond lengths, and 1% high and 13% for 53 coordination numbers. No formation energy or thermal conductivity was compared.", "properties": {"density": {"bar": "met", "least_change_taken_as_resolved": "12%"}, "Young's modulus": {"bar": "missed, with an error in a change of 21% (23% among films), against a bar of 11% and 64% for predicting no change", "least_change_taken_as_resolved": "26%"}, "refractive index": {"bar": "missed, with an error in a change of 4.1% among films, against a bar of 3.5% and 19% for predicting no change", "least_change_taken_as_resolved": "7%"}, "dielectric constant κ": {"bar": "missed, with an error in a change of 37% (45% among films), against a bar of 15% and 90% for predicting no change", "least_change_taken_as_resolved": "57%"}, "Tauc gap": {"bar": "missed, with an error in a change of 23%, against a bar of 9% and 39% for predicting no change", "least_change_taken_as_resolved": "26%"}, "mean bond length": {"bar": "missed, with an error in a change of 2.7% among films, against a bar of 2% and 22% for predicting no change", "least_change_taken_as_resolved": "4%"}, "mean coordination number": {"bar": "missed, with an error in a change of 13% (15% among films), against a bar of 10% and 69% for predicting no change", "least_change_taken_as_resolved": "17%"}}}, "atoms_in_the_cell": {"Hf": 18, "La": 4, "O": 66, "Si": 12}, "density_g_per_cm3": 6.688, "youngs_modulus_gpa": 109.652, "mean_coordination": 5.618, "mean_bond_length_angstrom": 2.058, "formation_energy_ev_per_atom": -3.455, "static_dielectric_constant": 15.698, "refractive_index": 1.903, "tauc_gap_ev": 5.831, "bulk_modulus_gpa": 87.746, "shear_modulus_gpa": 42.444, "electronic_dielectric_constant": 3.537, "hse06_gap_between_levels_at_gamma_ev": 5.329, "failures": [], "structure_from_the_learned_potential": {"cubic_cell_side_angstrom": 10.893, "positions_angstrom": {"Hf": [[4.734, 8.181, 7.704], [2.523, 9.375, 2.443], [0.776, 8.252, 9.654], [10.681, 6.852, 3.406], [3.432, 10.551, 9.474], [8.733, 9.165, 0.922], [7.567, 3.006, 1.048], [5.081, 4.619, 2.573], [10.247, 1.0, 3.253], [5.181, 4.826, 10.015], [4.047, 1.64, 1.235], [0.581, 0.846, 8.136], [5.615, 7.756, 1.885], [6.848, 3.478, 6.774], [3.216, 2.635, 6.866], [0.545, 10.8, 0.534], [7.723, 6.414, 7.887], [7.167, 10.391, 7.955]], "La": [[3.013, 6.963, 4.922], [5.078, 10.539, 4.48], [1.953, 3.432, 3.416], [10.824, 4.141, 6.386]], "O": [[0.422, 8.067, 7.674], [7.512, 8.38, 4.724], [1.234, 5.267, 8.081], [8.69, 9.72, 6.809], [6.199, 10.753, 6.36], [3.73, 4.062, 8.537], [10.077, 9.277, 10.377], [3.213, 0.95, 5.636], [0.429, 6.649, 10.715], [0.375, 4.077, 10.76], [9.489, 1.011, 8.3], [4.979, 5.93, 1.025], [3.874, 0.167, 2.575], [0.931, 10.661, 2.671], [8.621, 6.663, 9.634], [3.531, 6.482, 7.432], [9.452, 5.15, 3.959], [1.572, 7.703, 3.192], [7.139, 4.841, 10.857], [2.603, 3.027, 0.725], [3.115, 5.865, 10.061], [8.018, 3.29, 5.155], [6.946, 5.866, 5.95], [3.497, 5.334, 3.431], [0.584, 1.619, 10.118], [3.315, 9.524, 7.036], [7.523, 10.415, 10.236], [5.241, 7.008, 9.575], [5.018, 0.409, 10.739], [2.62, 0.398, 0.368], [2.637, 9.566, 4.623], [8.922, 2.687, 2.663], [0.667, 6.418, 5.429], [6.571, 9.609, 1.541], [6.05, 6.513, 3.529], [9.036, 10.602, 4.279], [1.313, 10.237, 9.319], [6.844, 8.147, 7.749], [8.843, 3.634, 7.858], [9.462, 6.358, 6.927], [9.326, 5.372, 1.001], [5.106, 2.963, 6.225], [0.48, 2.019, 1.673], [5.248, 9.83, 8.759], [1.446, 8.995, 0.712], [4.396, 8.532, 3.221], [3.003, 8.334, 9.346], [7.484, 7.335, 0.938], [9.664, 8.082, 2.29], [0.111, 2.365, 4.459], [7.106, 1.814, 8.081], [3.047, 1.172, 8.374], [0.937, 10.694, 6.472], [1.135, 2.545, 7.409], [4.267, 2.825, 2.917], [9.511, 0.028, 1.453], [10.055, 8.27, 5.162], [6.693, 1.264, 1.431], [8.507, 2.486, 10.318], [7.088, 4.205, 2.8], [5.18, 7.83, 5.696], [2.365, 3.958, 5.622], [5.357, 3.337, 0.564], [6.415, 4.841, 8.331], [3.974, 8.279, 0.766], [0.668, 5.358, 2.217]], "Si": [[2.428, 10.424, 5.974], [8.781, 9.353, 5.254], [1.06, 2.709, 0.315], [2.753, 5.408, 8.406], [10.642, 7.35, 6.434], [8.456, 3.9, 3.722], [8.15, 6.085, 0.149], [0.059, 5.394, 0.713], [6.49, 7.107, 5.003], [8.576, 2.276, 8.724], [6.45, 10.864, 0.46], [3.83, 7.341, 10.357]]}}, "structure_relaxed_by_dft": {"cubic_cell_side_angstrom": 10.862, "positions_angstrom": {"Hf": [[4.723, 8.151, 7.688], [2.527, 9.35, 2.434], [0.784, 8.215, 9.632], [10.669, 6.833, 3.404], [3.422, 10.507, 9.442], [8.708, 9.14, 0.926], [7.556, 3.018, 1.04], [5.067, 4.604, 2.533], [10.217, 0.995, 3.247], [5.148, 4.809, 9.973], [4.043, 1.638, 1.217], [0.571, 0.827, 8.107], [5.607, 7.746, 1.889], [6.809, 3.491, 6.741], [3.185, 2.63, 6.856], [0.538, 10.764, 0.53], [7.713, 6.384, 7.878], [7.156, 10.355, 7.941]], "La": [[3.024, 6.911, 4.906], [5.083, 10.54, 4.457], [1.969, 3.4, 3.414], [10.764, 4.128, 6.354]], "O": [[0.44, 8.069, 7.644], [7.493, 8.345, 4.7], [1.194, 5.285, 8.067], [8.677, 9.663, 6.801], [6.195, 10.726, 6.341], [3.69, 4.045, 8.505], [10.059, 9.261, 10.354], [3.191, 0.954, 5.618], [0.424, 6.633, 10.72], [0.364, 4.058, 10.714], [9.445, 1.014, 8.254], [4.926, 5.947, 0.993], [3.847, 0.179, 2.566], [0.929, 10.627, 2.664], [8.623, 6.646, 9.618], [3.517, 6.456, 7.408], [9.431, 5.135, 3.962], [1.589, 7.663, 3.164], [7.097, 4.842, 10.829], [2.605, 3.028, 0.707], [3.099, 5.841, 10.035], [7.997, 3.255, 5.139], [6.935, 5.82, 5.937], [3.479, 5.308, 3.387], [0.578, 1.603, 10.081], [3.302, 9.51, 7.042], [7.507, 10.381, 10.199], [5.235, 6.985, 9.549], [5.006, 0.408, 10.693], [2.611, 0.404, 0.362], [2.637, 9.518, 4.613], [8.906, 2.676, 2.648], [0.676, 6.401, 5.41], [6.557, 9.598, 1.548], [6.021, 6.475, 3.521], [8.985, 10.581, 4.267], [1.314, 10.197, 9.293], [6.833, 8.112, 7.734], [8.793, 3.647, 7.832], [9.436, 6.362, 6.9], [9.288, 5.321, 1.013], [5.071, 2.977, 6.19], [0.49, 2.006, 1.668], [5.246, 9.797, 8.734], [1.462, 8.968, 0.701], [4.402, 8.519, 3.227], [3.003, 8.291, 9.331], [7.465, 7.315, 0.95], [9.649, 8.055, 2.282], [0.101, 2.366, 4.458], [7.055, 1.817, 8.067], [3.033, 1.175, 8.354], [0.922, 10.656, 6.436], [1.118, 2.538, 7.393], [4.273, 2.808, 2.909], [9.475, 0.031, 1.462], [10.043, 8.257, 5.127], [6.664, 1.279, 1.424], [8.485, 2.481, 10.284], [7.07, 4.197, 2.798], [5.174, 7.791, 5.694], [2.346, 3.971, 5.61], [5.342, 3.342, 0.571], [6.372, 4.834, 8.305], [3.993, 8.305, 0.76], [0.669, 5.31, 2.225]], "Si": [[2.421, 10.384, 5.955], [8.756, 9.322, 5.238], [1.062, 2.696, 0.305], [2.719, 5.4, 8.385], [10.624, 7.346, 6.411], [8.438, 3.884, 3.714], [8.129, 6.066, 0.159], [0.056, 5.36, 0.724], [6.478, 7.069, 4.99], [8.53, 2.279, 8.688], [6.437, 10.844, 0.454], [3.833, 7.308, 10.359]]}}, "run_times": ["melt and quench on the learned potential PET-MAD-S 1.6 (with VASP's single points, to correct its pressure), 6 runs (100 to 102 atoms): 5,151 to 7,364 s each on 4 vCPUs (AMD EPYC).", "r²SCAN+rVV10 relaxation in VASP, 6 runs (100 to 102 atoms): 292 to 3,160 s each on 16 vCPUs (AMD EPYC, Intel Xeon).", "r²SCAN response to a field in VASP, 4 runs (100 to 102 atoms): 1,309 to 2,462 s each on 16 vCPUs (AMD EPYC, Intel Xeon).", "r²SCAN+rVV10 force constants in VASP, 4 runs (100 to 102 atoms): 553 to 827 s each on 16 vCPUs (AMD EPYC).", "r²SCAN+rVV10 elastic constants in VASP, 6 runs (100 to 102 atoms): 1,068 to 1,814 s each on 16 vCPUs (AMD EPYC, Intel Xeon).", "HSE06 levels in VASP, 4 runs (100 to 102 atoms): 227 to 406 s each on 16 vCPUs (AMD EPYC, Intel Xeon).", "r²SCAN optical spectrum in VASP, 4 runs (100 to 102 atoms): 650 to 830 s each on 16 vCPUs (AMD EPYC, Intel Xeon)."]}